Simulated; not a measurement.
{"formula": "Hg2ZnSe3", "space_group": "Cc", "property": "surface energy and work function", "of": {"face": "(1 1 0)", "terminations": ["Se, with Hg at 0.34 Å beneath it as cut", "Hg, with Se at 0.38 Å and Zn at 1.02 Å beneath it as cut"]}, "method": {"name": "r²SCAN+rVV10 on a slab", "program": "dft", "known_error": "In our r²SCAN tests, work functions were 0.2 eV too low on average and up to 0.7 (37 faces of 16 crystals), and five elements' mean surface energies within 21% of measurement; compounds' are untested."}, "notes": ["The surface stress is rough: in our test on one face of a metal, it went from 0.8 to 1.9 N/m with the mesh and the thickness.", "The cut breaks 7.6 Hg–Se (2.65 to 2.66 Å) and 1.9 Zn–Se (2.44 Å) bonds per nm², for the two new faces together.", "The slab's two sides differ, so its energy and stress are their means, and any pair of numbers is in the order of the terminations.", "The slab is bare and stoichiometric. A learned potential (PET-OMat) chose its cut and starting positions, from which r²SCAN+rVV10 relaxed it, with its middle held. A reconstruction may have been missed, and no other thickness was tried.", "The values leave out spin–orbit coupling."], "caution": "Some of these results are doubtful; see the notes after them.", "structure": {"cell": {"a": 7.29, "b": 12.711, "c": 7.276, "beta": 109.05}, "sites": [["Hg", "4a", 0, 0.0847, 0], ["Hg", "4a", 0.0058, 0.2569, 0.5009], ["Zn", "4a", 0.0007, 0.4203, -0.0008], ["Se", "4a", 0.1147, 0.4287, 0.3566], ["Se", "4a", 0.1213, 0.2623, 0.8863], ["Se", "4a", 0.1468, 0.0852, 0.3861]], "relaxed_in": "r²SCAN+rVV10", "starting_structure": "a calculated one from the Alexandria database", "slab": {"atoms": 24, "thickness_A": 12.1, "surface_cell": {"a": 7.28, "b": 7.33, "gamma": 99.3}}}, "values": {"mean_surface_energy_J_per_m2": 0.49, "work_function_eV": null, "mean_tensile_surface_stress_averaged_over_directions_N_per_m": 0.0, "outer_atoms_move_out_from_slab_middle_A": [{"Se": 0.21}, {"Hg": -1.02}]}, "ground_state": {"method": "r²SCAN+rVV10", "program": "dft", "energy_above_hull_meV_per_atom": 23, "magnetic_order": "none"}, "notes_on_the_results": {"notes": ["The crystal has next to no gap, but the slab has one of 0.49 eV, and its Fermi level is taken at the middle of that. So its levels are unreliable, and aren't given as values.", "Relaxing moves Hg atoms by up to 1.2 Å, so the values are of a face that has rearranged, and may no longer end as it was cut.", "Another cut of this face gives 0.47 J/m², as the mean of its two sides.", "The remaining notes are on the crystal's structure and ground state.", "The ground state's bands, in r²SCAN+rVV10, touch or overlap only slightly, and that functional can close a real gap."]}, "run_times": {"this_property": ["The learned potential PET-OMat, first guess at the structure, which DFT may not use (12 atoms): 11 s on 4 vCPUs (AMD EPYC).", "The learned potential PET-OMat, screening and relaxations of candidate slabs, 3 runs (at most 112 atoms): from 65 s (1 face) to 6.3 min (14 faces) on 16 vCPUs, summing to 8.8 min.", "r²SCAN+rVV10 relaxation in a fixed cell (24 atoms, 25 k-points, cell with vacuum, 6 steps): 6 s on one H100 GPU.", "r²SCAN+rVV10 relaxation in a fixed cell (24 atoms, 25 k-points, cell with vacuum, 8 steps): 4.1 min on 4 vCPUs (AMD EPYC 9R45).", "r²SCAN+rVV10 single point, 3 runs: from 3.8 min (12 atoms, 704 k-points) to 4.6 min (24 atoms, 64 k-points, cell with vacuum) on 4 vCPUs, summing to 13 min.", "r²SCAN+rVV10 single point with band energies (24 atoms, 64 k-points, bands at 20 k-points, cell with vacuum): 2.3 min on 16 vCPUs (AMD EPYC).", "r²SCAN+rVV10 single point with band energies, 5 runs (cell with vacuum): from 63 s (24 atoms, 64 k-points, bands at 20 k-points) to 6.8 min (48 atoms, 40 k-points, bands at 17 k-points) on 16 vCPUs, summing to 14 min.", "r²SCAN+rVV10 relaxation in a fixed cell, 4 runs (cell with vacuum): from 60 s (24 atoms, 25 k-points, 8 steps) to 8.4 min (48 atoms, 15 k-points, 19 steps) on 16 vCPUs, summing to 14 min.", "r²SCAN+rVV10 single point, 7 runs: from 55 s (24 atoms, 64 k-points, cell with vacuum) to 5.0 min (24 atoms, 400 k-points) on 16 vCPUs, summing to 17 min.", "Together these used 16 vCPU-hours and 6 s of an H100.", "These runs were for 6 cuts of its faces together."]}}